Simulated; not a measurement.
{"formula": "ScMg8Au6", "space_group": "R-3", "property": "plasma frequency and Fermi velocity", "method": {"name": "r²SCAN", "program": "The DFT code and BoltzTraP2 26.3.1", "known_error": "In our tests on 28 metals, its plasma frequencies missed the measured ones by 13% in the median and were mostly too high, most of all in the magnets Fe and FeSn, at 1.7 and 2.6 times the measured."}, "notes": ["BoltzTraP2 interpolated the bands from 2613 irreducible k-points. The sums over the Fermi surface are at 300 K, without spin–orbit coupling. The plasma frequency is Drude's, unscreened. All electrons are taken to have one mean free path λ, which isn't calculated. Correlations that make electrons heavier are left out."], "structure": {"cell": {"a": 7.889, "c": 16.849}, "sites": [["Sc", "3a", 0, 0, 0], ["Mg", "6c", 0, 0, 0.3334], ["Mg", "18f", 0.0008, 0.3335, 0.8832], ["Au", "18f", 0.0008, 0.3361, 0.0538]], "relaxed_in": "r²SCAN", "starting_structure": "a calculated one from the Alexandria database"}, "values": {"plasma_frequency_eV": 3.79, "rms_fermi_velocity_1e5_m_per_s": 5.55, "resistivity_times_mean_free_path_1e-16_ohm_m2": 20.9, "lowest_plasma_frequency_eV": 3.49, "highest_plasma_frequency_eV": 3.93, "resistivity_times_mean_free_path_along_best_axis_1e-16_ohm_m2": 19.9, "resistivity_times_mean_free_path_along_worst_axis_1e-16_ohm_m2": 23.1}, "ground_state": {"method": "r²SCAN", "program": "dft", "energy_above_hull_meV_per_atom": 35, "magnetic_order": "none"}, "notes_on_the_results": {"notes": ["The plasma frequency is 3.93 eV in the ab plane and 3.49 along c, with a root mean square of 3.79. On their own k-mesh, these sums have 0.36 states per eV and atom at the Fermi level.", "The resistivity times λ is 19.9 × 10⁻¹⁶ Ω m² in the ab plane and 23.1 along c, with a harmonic mean of 20.9."]}, "run_times": {"this_property": ["r²SCAN single point with band energies, 11 runs (15 atoms, 162 k-points): from 9 s (bands at 56 k-points) to 68 s (bands at 371 k-points) on 16 vCPUs, summing to 7.0 min.", "BoltzTraP2, band interpolation and Boltzmann transport, 5 runs (15 atoms, 6 bands): from 3 s (56 irreducible k-points) to 35 s (2,613 irreducible k-points) on 4 vCPUs (AMD EPYC), summing to 54 s.", "Together these used 1.9 vCPU-hours."]}}